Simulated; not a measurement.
{"material": "amorphous Si₇₅P₁₇Mg₈ oxide", "family": "silicate glasses and oxynitrides", "design": {"base": "Si", "second": "P", "second_percent": 17, "third": "Mg", "third_percent": 8, "fourth": null, "fourth_percent": 0, "nitrogen": 0}, "nominal_atomic_percent": {"Mg": 2.66, "O": 66.72, "P": 5.66, "Si": 24.96}, "method": "One cell of this glass, which learned potentials quenched from the melt and DFT then relaxed. One cell's values scatter about the glass's. Springs kept the hot anions from pairing. So fast a quench leaves more disorder than a real glass has, and the composition may really crystallise or unmix. VASP then calculated the cells in r²SCAN+rVV10 at one k-point, without spin. A cell counts as relaxed if no force is over 0.15 eV/Å. A learned potential proposes how the ions follow a strain or a field, and directions in which it slides are pinned. That can leave one cell's modulus a fifth too high. The moduli are Voigt's averages, an upper bound. Neighbours are counted within 1.32 times the cation's usual distance to its three nearest anions, and their means are over the cations. The mean bond length averages each kind of bond's median. The formation energy is from the elements' crystals and molecules, whose runs had their own cutoff and k-meshes, with no correction. The electrons' responses are plain r²SCAN's. The spectrum is of independent electrons on a finer mesh, with the empty bands raised by HSE06's shift. Tauc's line is fitted where α is 30,000 to 200,000 per cm, and no gap is given where it ends well below the cells' lowest transitions. The index is at 633 nm, from ε∞ in a finite field, with that spectrum's dispersion.", "check_against_measurements": {"summary": "Against measurements on dense films and bulk glasses of oxides and oxynitrides, this method's mean error, and its root-mean-square error in a change, were: density 1% low and 5% (45 cases); Young's modulus 18% low and 21% (29 cases); index 1% high and 3% (34 cases); dielectric constant κ 3% low and 37% (76 cases); Tauc gap 13% low and 23% (31 cases, and 1 with no value). Over amorphous materials of all sorts, they were 1% high and 2% for 50 bond lengths, and 1% high and 13% for 53 coordination numbers. No formation energy or thermal conductivity was compared.", "properties": {"density": {"bar": "met", "least_change_taken_as_resolved": "12%"}, "Young's modulus": {"bar": "missed, with an error in a change of 21% (23% among films), against a bar of 11% and 64% for predicting no change", "least_change_taken_as_resolved": "26%"}, "refractive index": {"bar": "missed, with an error in a change of 4.1% among films, against a bar of 3.5% and 19% for predicting no change", "least_change_taken_as_resolved": "7%"}, "dielectric constant κ": {"bar": "missed, with an error in a change of 37% (45% among films), against a bar of 15% and 90% for predicting no change", "least_change_taken_as_resolved": "57%"}, "Tauc gap": {"bar": "missed, with an error in a change of 23%, against a bar of 9% and 39% for predicting no change", "least_change_taken_as_resolved": "26%"}, "mean bond length": {"bar": "missed, with an error in a change of 2.7% among films, against a bar of 2% and 22% for predicting no change", "least_change_taken_as_resolved": "4%"}, "mean coordination number": {"bar": "missed, with an error in a change of 13% (15% among films), against a bar of 10% and 69% for predicting no change", "least_change_taken_as_resolved": "17%"}}}, "doubts": [], "atoms_in_the_cell": {"Mg": 3, "O": 68, "P": 6, "Si": 25}, "density_g_per_cm3": 2.21, "youngs_modulus_gpa": 57.409, "mean_coordination": 3.971, "mean_bond_length_angstrom": 1.638, "formation_energy_ev_per_atom": -2.819, "static_dielectric_constant": 3.833, "refractive_index": 1.461, "tauc_gap_ev": 6.409, "bulk_modulus_gpa": 31.901, "shear_modulus_gpa": 23.919, "electronic_dielectric_constant": 2.112, "hse06_gap_between_levels_at_gamma_ev": 5.708, "failures": [], "structure_from_the_learned_potential": {"cubic_cell_side_angstrom": 11.533, "positions_angstrom": {"Mg": [[10.039, 4.892, 10.831], [4.718, 2.636, 4.568], [4.312, 7.671, 5.271]], "O": [[0.422, 0.727, 3.896], [0.276, 1.334, 9.059], [6.03, 5.254, 2.017], [8.156, 4.134, 6.806], [6.335, 10.711, 4.629], [9.711, 0.102, 8.394], [8.625, 0.306, 3.988], [0.28, 5.459, 10.147], [2.455, 6.043, 11.278], [3.816, 6.212, 1.958], [4.111, 9.613, 4.701], [5.062, 0.801, 8.978], [2.673, 0.985, 11.285], [4.702, 11.036, 6.737], [0.359, 0.974, 6.477], [9.642, 8.125, 6.482], [10.249, 5.603, 7.199], [3.084, 9.544, 0.041], [5.207, 3.776, 10.5], [4.166, 0.77, 4.395], [3.27, 10.427, 8.944], [8.037, 11.002, 6.549], [3.519, 3.502, 8.661], [8.58, 9.337, 4.519], [7.517, 3.278, 0.426], [0.423, 3.344, 3.554], [6.34, 2.576, 5.574], [0.567, 7.357, 6.64], [5.902, 3.61, 8.004], [10.412, 2.978, 7.364], [2.225, 8.03, 4.586], [2.495, 9.973, 2.676], [5.356, 10.179, 10.509], [7.377, 11.2, 9.25], [6.208, 2.552, 2.24], [10.445, 3.946, 1.054], [10.497, 0.07, 11.015], [6.097, 1.039, 11.299], [4.057, 8.018, 9.669], [1.424, 3.147, 7.518], [7.708, 1.772, 7.747], [3.523, 3.19, 6.118], [10.131, 1.684, 2.406], [0.123, 10.11, 9.23], [7.926, 0.709, 1.436], [0.945, 5.768, 4.558], [4.821, 5.64, 8.835], [8.372, 4.356, 2.605], [3.122, 3.109, 1.275], [9.159, 5.999, 0.808], [10.703, 10.421, 5.475], [4.3, 4.315, 3.609], [0.688, 10.169, 0.89], [11.124, 8.118, 4.324], [2.292, 6.27, 8.836], [1.345, 5.265, 2.008], [5.191, 6.665, 3.938], [3.96, 7.4, 7.055], [1.759, 7.805, 1.542], [10.507, 7.688, 8.839], [1.061, 7.865, 10.309], [1.059, 1.647, 1.551], [9.179, 4.343, 9.293], [1.724, 10.537, 5.245], [2.927, 1.245, 7.65], [9.839, 10.61, 1.868], [10.31, 8.995, 11.178], [10.451, 5.507, 3.013]], "P": [[4.971, 4.108, 9.108], [9.599, 4.959, 1.804], [2.926, 2.791, 7.399], [4.822, 5.56, 2.984], [1.457, 6.35, 10.125], [2.385, 1.945, 0.81]], "Si": [[9.119, 0.428, 2.46], [10.01, 8.982, 5.166], [4.844, 11.089, 5.105], [2.557, 9.619, 4.234], [6.901, 1.815, 0.892], [0.164, 2.094, 7.618], [3.832, 6.897, 8.519], [0.388, 11.456, 5.286], [0.425, 4.932, 3.281], [2.342, 6.317, 1.353], [11.222, 8.682, 9.867], [6.982, 3.963, 1.827], [10.668, 10.344, 0.511], [7.008, 2.996, 6.919], [2.031, 9.377, 1.235], [0.817, 7.299, 5.04], [7.891, 10.759, 4.956], [3.978, 0.06, 8.058], [3.909, 9.542, 10.176], [10.61, 7.139, 7.319], [10.922, 0.035, 9.443], [9.463, 4.27, 7.757], [6.018, 0.047, 10.041], [8.17, 0.266, 7.956], [0.105, 1.921, 2.875]]}}, "structure_relaxed_by_dft": {"cubic_cell_side_angstrom": 11.547, "positions_angstrom": {"Mg": [[10.002, 4.887, 10.86], [4.691, 2.591, 4.6], [4.274, 7.604, 5.294]], "O": [[0.531, 0.732, 3.957], [0.296, 1.387, 9.1], [6.04, 5.186, 2.08], [8.19, 4.151, 6.775], [6.358, 10.732, 4.686], [9.701, 0.22, 8.474], [8.616, 0.347, 3.953], [0.212, 5.53, 10.203], [2.405, 6.098, 11.299], [3.835, 6.136, 1.911], [4.145, 9.577, 4.752], [5.033, 0.808, 9.011], [2.652, 0.882, 11.318], [4.707, 11.018, 6.786], [0.368, 0.96, 6.536], [9.647, 8.163, 6.477], [10.256, 5.645, 7.214], [3.114, 9.552, 0.071], [5.338, 3.651, 10.422], [4.157, 0.724, 4.446], [3.231, 10.447, 8.973], [8.131, 11.091, 6.534], [3.554, 3.471, 8.654], [8.61, 9.394, 4.511], [7.542, 3.299, 0.407], [0.475, 3.352, 3.611], [6.351, 2.602, 5.538], [0.559, 7.416, 6.674], [5.889, 3.738, 7.902], [10.445, 3.01, 7.36], [2.233, 8.029, 4.616], [2.523, 9.99, 2.724], [5.351, 10.171, 10.479], [7.353, 11.199, 9.189], [6.25, 2.486, 2.205], [10.462, 3.931, 1.062], [10.571, 0.11, 11.074], [6.168, 0.981, 11.304], [4.005, 8.025, 9.678], [1.443, 3.159, 7.523], [7.655, 1.815, 7.761], [3.526, 3.192, 6.117], [10.255, 1.672, 2.447], [0.092, 10.173, 9.226], [8.071, 0.766, 1.364], [0.922, 5.782, 4.622], [4.76, 5.626, 8.971], [8.4, 4.29, 2.627], [2.748, 3.392, 0.591], [9.149, 5.968, 0.864], [10.742, 10.454, 5.468], [4.205, 4.14, 3.451], [0.722, 10.178, 0.918], [11.148, 8.142, 4.334], [2.232, 6.272, 8.868], [1.337, 5.309, 2.071], [5.064, 6.462, 4.013], [3.936, 7.31, 7.077], [1.808, 7.823, 1.59], [10.499, 7.748, 8.849], [1.045, 7.92, 10.311], [1.224, 1.668, 1.659], [9.185, 4.347, 9.288], [1.764, 10.522, 5.318], [2.93, 1.244, 7.634], [9.901, 10.631, 1.903], [10.33, 9.05, 11.2], [10.453, 5.46, 3.051]], "P": [[4.997, 4.093, 9.088], [9.616, 4.921, 1.834], [2.935, 2.787, 7.397], [4.759, 5.433, 2.964], [1.406, 6.394, 10.157], [2.284, 2.019, 0.599]], "Si": [[9.196, 0.457, 2.454], [10.033, 9.021, 5.164], [4.858, 11.066, 5.155], [2.588, 9.621, 4.279], [6.97, 1.805, 0.844], [0.172, 2.118, 7.641], [3.784, 6.87, 8.563], [0.44, 11.465, 5.336], [0.43, 4.939, 3.337], [2.338, 6.321, 1.365], [11.22, 8.741, 9.873], [7.011, 3.918, 1.843], [10.722, 10.377, 0.538], [7.012, 3.042, 6.886], [2.067, 9.396, 1.276], [0.812, 7.323, 5.076], [7.924, 10.819, 4.952], [3.959, 0.055, 8.086], [3.885, 9.548, 10.193], [10.608, 7.184, 7.336], [10.939, 0.095, 9.486], [9.483, 4.295, 7.75], [6.022, 0.025, 10.026], [8.179, 0.322, 7.956], [0.208, 1.917, 2.931]]}}, "run_times": ["melt and quench on the learned potential PET-MAD-S 1.6 (with VASP's single points, to correct its pressure), 6 runs (98 to 103 atoms): 6,789 to 12,955 s each on 4 vCPUs (AMD EPYC, Intel Xeon).", "r²SCAN+rVV10 relaxation in VASP, 6 runs (98 to 103 atoms): 266 to 1,296 s each on 16 vCPUs (AMD EPYC, Intel Xeon).", "r²SCAN response to a field in VASP, 4 runs (100 to 103 atoms): 1,194 to 1,689 s each on 16 vCPUs (AMD EPYC).", "r²SCAN response to a field in VASP (again, by damped steps, as the Born charges had missed their sum rule), with no result: 1,360 s on 16 vCPUs (Intel Xeon).", "r²SCAN+rVV10 force constants in VASP, 4 runs (100 to 103 atoms): 458 to 960 s each on 16 vCPUs (AMD EPYC, Intel Xeon).", "r²SCAN+rVV10 elastic constants in VASP, 6 runs (98 to 103 atoms): 884 to 1,568 s each on 16 vCPUs (AMD EPYC, Intel Xeon).", "HSE06 levels in VASP, 4 runs (100 to 103 atoms): 118 to 219 s each on 16 vCPUs (AMD EPYC, Intel Xeon).", "r²SCAN optical spectrum in VASP, 4 runs (100 to 103 atoms): 468 to 680 s each on 16 vCPUs (AMD EPYC, Intel Xeon).", "r²SCAN response to a field in VASP (again, by damped steps, as the Born charges had missed their sum rule), 3 runs (100 to 103 atoms): 1,086 to 2,428 s each on 16 vCPUs (AMD EPYC, Intel Xeon)."]}